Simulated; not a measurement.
{"formula": "DyMgAg", "space_group": "P-62m", "property": "optical response and colour of a metal", "method": {"name": "r²SCAN", "program": "our DFT code", "known_error": "In our tests on 21 metals, its reflectance near 633 nm missed the measured one by 4 percentage points in the median, but by 19 to 28 in copper, TiN and AuAl₂, and in an earlier test by 38 in VN."}, "notes": ["The spectrum is that of independent particles, without local fields or spin–orbit coupling. The free electrons' damping isn't calculated, but taken as 0.1 eV. The transitions between bands are smeared by 0.1 eV, and their lifetimes, which would smooth peaks and dips, are left out.", "A reflectance is a flat surface's at normal incidence, and the colour is that of its mirror reflection in daylight. They and ε are means over polarisations. The film is free-standing and has that mean ε, and the sunlight is AM1.5G. The sphere is far smaller than the wavelength, and a value for a range is a mean over photon energy.", "r²SCAN puts the filled d bands of Ag too high, so any transitions from them begin too low, in a true metal by some tenths of an eV. The 4f electrons of Dy are held in the core, so every transition from or to them is missing.", "The lowest plasmon is taken as the first energy at which ε₁ rises through zero with an ε₂ under 2, or under 5 if that zero is sharp. The strongest peak of energy loss can lie far higher. Over 8 eV ε₁ often grazes zero, so the plasmon can be many eV wide, and another zero could have counted. Its energy hasn't been tested against measurement.", "The remaining notes are on the crystal's structure and ground state.", "Dy is calculated as trivalent, with its 4f electrons held in the core, so their moment and levels are left out. Its PAW file is pslibrary's, regenerated with an added f projector that was set by agreement with VASP."], "values": {"unscreened_plasma_energy_of_free_electrons_eV": 3.75, "least_unscreened_plasma_energy_over_polarisations_eV": 3.04, "polarisation_of_plasmon_and_onset": "along c", "lowest_plasmon_eV": 11.79, "interband_onset_eV": null, "reflectance_percent": {"450 nm": 57, "550 nm": 68, "633 nm": 68, "650 nm": 68}, "permittivity_at_633_nm": {"ε1": -11, "ε2": 16}, "interband_ε2": {"0.5 eV": 108, "0.75 eV": 51, "1 eV": 29, "1.25 eV": 20, "1.5 eV": 20, "2 eV": 16, "3 eV": 7.8, "5 eV": 5.9}, "plasmonic_quality_−ε1/ε2_at_633_nm": 0.69, "colour_CIELAB": {"L*": 85, "a*": -2, "b*": 8, "C*": 8}, "sunlight_absorbed_by_an_opaque_piece_percent": 33, "daylight_through_a_10_nm_film_percent": 31, "width_of_hyperbolic_range_eV": 0.0, "absorption_of_a_small_sphere_in_water_um2_per_um3": {"400 to 700 nm": 24, "700 to 1350 nm": 5.4}, "mean_interband_ε2_from_800_to_2500_nm": 40}, "structure": {"cell": {"a": 7.607, "c": 4.167}, "sites": [["Dy", "3f", 0.4143, 0, 0], ["Mg", "3g", 0.756, 0, 0.5], ["Ag", "1a", 0, 0, 0], ["Ag", "2d", "1/3", "2/3", 0.5]], "relaxed_in": "r²SCAN", "starting_structure": "a calculated one from the Materials Project"}, "ground_state": {"method": "r²SCAN", "program": "our DFT code", "energy_above_hull_meV_per_atom": 0, "magnetic_order_without_4f_moments": "none"}, "notes_on_the_results": {"notes": ["The free electrons' plasma energy is 3.75 eV (3.0 across c and 4.9 along c). The plasmon is given for light polarised along c, where the crystal conducts best. That polarisation's ε₁ first rises through zero at 4.53 eV, but with an ε₂ of 4.9 that is too damped to count as a plasmon. With such a loss a zero counts only if its width is under a fifth of its energy, and this one's width is 4.22 eV. The lowest zero that is sharp, or has little loss, is the plasmon at 11.79 eV.", "Up to 8 eV, the mean ε₂ of the transitions between bands has a local peak of 5.9 at 5.0 eV. For light polarised along c, the ε₂ of the transitions between bands is already over 1 at 0.3 eV, the lowest energy that is looked at, so no onset is given. A clear window, in which it stays under 1 just above the plasmon, is looked for only where the plasmon lies under 5 eV.", "At 633 nm, depending on the polarisation, it reflects 66% across c and 70% along c, a contrast of 4 points.", "Between 0.5 and 5 eV, a small sphere of it in water absorbs with its most prominent peak at 3.77 eV, where its cross-section for each volume is 108 μm² per μm³ and ε is −2.7 + 3.2i for the polarisation that absorbs most. The sphere's plasmon needs ε₁ near −3.5 and a small ε₂.", "From 4.79 eV to 5.02 eV, ε₁ is negative for one polarisation and positive for another, and that is the widest of several such stretches. But to count as hyperbolic it has to be larger in size than ε₂ in both, and no such range is 0.05 eV wide. Within that stretch it comes nearest at 4.94 eV, where ε is 1.1 + 5.8i across c and −1.1 + 5.8i along c."]}, "run_times": {"this_property": ["Our DFT code, r²SCAN single point with independent-particle optics (9 atoms, 396 k-points, 74 empty bands): 17 min on 4 vCPUs (AMD EPYC)."]}}